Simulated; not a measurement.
{"formula": "TiRu6Si5", "space_group": "Cmmm", "property": "electric field gradients and quadrupole couplings", "method": {"name": "r²SCAN", "program": "dft", "known_error": "In our tests on 74 crystals, 83 quadrupole couplings of various elements lay typically 10% from the measured ones, and within 25% four times in five, though small ones can be far off."}, "notes": ["The gradients are for atoms at rest. Vzz is the tensor's principal value of largest size. A coupling is the size of eQVzz/h, for the isotope's tabulated quadrupole moment Q (Stone, IAEA, INDC(NDS)-0833, 2021). A site's number counts its element's sites in the structure's order."], "caution": "Some of these results are doubtful; see the notes after them.", "structure": {"cell": {"a": 4.144, "b": 12.467, "c": 5.866}, "sites": [["Ti", "2a", 0, 0, 0], ["Ru", "4l", 0, 0.5, 0.2585], ["Ru", "8n", 0, 0.1696, 0.2535], ["Si", "2d", 0, 0, 0.5], ["Si", "4i", 0, 0.3359, 0], ["Si", "4j", 0, 0.3331, 0.5]], "relaxed_in": "r²SCAN", "starting_structure": "a calculated one from the Alexandria database"}, "values": {"sites": {"Ti": {"Vzz_1e21_V_per_m2": -0.37, "asymmetry": 0.67, "Vzz_axis": "along a", "isotope": "49Ti", "quadrupole_coupling_size_MHz": 2.19, "highest_NQR_line_MHz": 0.447}, "Ru1": {"Vzz_1e21_V_per_m2": -0.92, "asymmetry": 0.94, "isotope": "101Ru", "quadrupole_coupling_size_MHz": 10.2, "highest_NQR_line_MHz": 2.72}, "Ru2": {"Vzz_1e21_V_per_m2": 1.17, "asymmetry": 0.01, "isotope": "101Ru", "quadrupole_coupling_size_MHz": 13.0, "highest_NQR_line_MHz": 3.89}, "Si1": {"Vzz_1e21_V_per_m2": -2.38, "asymmetry": 0.49}, "Si2": {"Vzz_1e21_V_per_m2": 1.27, "asymmetry": 0.12}, "Si3": {"Vzz_1e21_V_per_m2": 0.18, "asymmetry": 0.69}}}, "ground_state": {"method": "r²SCAN", "program": "dft", "energy_above_hull_meV_per_atom": 19, "magnetic_order": "none"}, "notes_on_the_results": {"notes": ["At Ru1, Ru2, Si1, Si2 and Si3, a coarser mesh of k-points may change the gradient by up to a quarter, or by 0.04 × 10²¹ V/m² where it is small.", "Where the asymmetry is near 1, Vzz's sign and axis say little."]}, "run_times": {"this_property": ["r²SCAN single point with electric field gradients (12 atoms, 1,200 k-points): 14 s on 16 vCPUs (AMD EPYC).", "r²SCAN single point with electric field gradients (12 atoms, 560 k-points): 23 s on 4 vCPUs (AMD EPYC).", "Together these used 5.3 vCPU-minutes."]}}